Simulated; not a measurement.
{"formula": "Ba3P2S8", "space_group": "R-3m", "property": "band gap", "method": {"name": "HSE06, without phonons or spin–orbit coupling, but for the values that name the coupling", "program": "dft", "known_error": "In our tests on 150 semiconductors to which it gave 1 to 4 eV, HSE06 missed the measured gap by 0.3 eV on average, and was up to about 1 eV too narrow in ionic ones."}, "notes": ["Coordinates of k are in the reciprocal axes of the conventional cell."], "caution": "The crystal's structure or ground state is in some doubt; see the notes after the results.", "values": {"band_gap_eV": 2.7, "gap_type": "direct", "valence_top_at": "Γ", "conduction_bottom_at": "Γ", "least_direct_gap_eV": 2.7, "band_gap_with_spin_orbit_eV": 2.68}, "structure": {"cell": {"a": 6.585, "c": 26.016}, "sites": [["Ba", "3a", 0, 0, 0], ["Ba", "6c", 0, 0, 0.2129], ["P", "6c", 0, 0, 0.4093], ["S", "6c", 0, 0, 0.3316], ["S", "18h", 0.1644, 0.8356, 0.1019]], "relaxed_in": "r²SCAN+rVV10", "starting_structure": "a calculated one from the Open Quantum Materials Database"}, "ground_state": {"method": "r²SCAN+rVV10", "program": "dft", "energy_above_hull_meV_per_atom": 41, "band_gap_eV": 2.04, "magnetic_order": "none"}, "notes_on_the_results": {"notes": ["The valence bands are as high at the zone-boundary point k = (0, 0, 1.5), to within 0.01 eV.", "The gap with spin–orbit coupling is HSE06's, less the 0.02 eV that the coupling takes from the gap in r²SCAN on this structure.", "The remaining notes are on the crystal's structure and ground state.", "The crystal lies 41 meV per atom above another structure of this formula, one from the Materials Project in space group P2_1/c."]}, "run_times": {"this_property": ["HSE06 single point with band energies (13 atoms, 36 k-points, bands at 2 k-points): 16 s on 16 vCPUs (AMD EPYC).", "r²SCAN single point, 2 runs (13 atoms): 5 s (36 k-points) and 10 s (196 k-points) on 4 vCPUs (AMD EPYC).", "r²SCAN single point with band energies, 2 runs (13 atoms, 36 k-points): 6 s (bands at 7 k-points) and 13 s (bands at 39 k-points) on 4 vCPUs (AMD EPYC).", "r²SCAN+SOC single point with band energies (13 atoms, 36 k-points, with a search for the band edges over many further k-points): 10 s on 16 vCPUs (AMD EPYC).", "Together these used 9.2 vCPU-minutes.", "Of these, the runs added for a study of the band edges with spin–orbit coupling (methods run: r²SCAN, r²SCAN+SOC) used 4.9 vCPU-minutes.", "A calculation may also rest on runs that weren't added for it."]}}